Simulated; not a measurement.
{"step": "Al(CH3CH(CH2)CH3)2* + RhF6* → Al(CH3CH(CH2)CH3)2F* + RhF5*", "abbreviations": {"CH3CH(CH2)CH3": "isobutyl, C4H9"}, "face": "RhAl(110)", "about": "Part of a network of reactions for the thermal atomic layer deposition of RhAl on itself. The slab was cut from the crystal at rev-vdW-DF2's lattice (a = 2.990 Å), and is 6.4 Å thick, with its lowest 50% of atoms held and Al and Rh outermost. In rev-vdW-DF2 it had the lowest surface energy of 8 endings of 5 low-index faces that aren't polar, each in its smallest cell, at chemical potentials midway between those of the film's equilibria with its two neighbouring solids. In rev-vdW-DF2's tests of this slab with Cl, CO and an adatom, a finer k-mesh than the energies' moved an energy of adsorption by up to 0.04 eV (2.3%), a wider cell (where the site was the same) by 0.009 eV (0.5%), and more held layers by 0.06 eV (3.7%), where the percentages are of those energies' mean size.", "method": "Plane-wave PAW DFT in our DFT code. rev-vdW-DF2 made the structures and vibrations, from starts that learned potentials proposed, and r²SCAN+rVV10, optB88-vdW and RPBE are single points on those structures. optB88-vdW is close kin to rev-vdW-DF2, so their agreement shows little, and RPBE has no dispersion, so it binds large fragments too weakly. A star marks what is adsorbed. Each fragment is alone in its cell on a clean face, where a film that grows is crowded and rough. Energies are electronic, with no zero-point energy unless they say so. The slab is Al56Rh56, with its lowest 56 atoms held, in a cell of 1.77 nm² by 25 Å, with a dipole correction. Its k-mesh is 2×2 shifted for structures and 2×2 shifted for energies, which are extrapolated from a Gaussian smearing of 0.2 eV. Each energy had a search for lower electronic states. rev-vdW-DF2's also tested for a magnet, and the other methods have spin only where it found one. Wavenumbers are with the slab held still, so by the reduced mass the stretch of a bond to one of its atoms is too low, by up to about half where that atom is much the lighter. Reactants and products are each at their lowest found, and apart, from runs that aren't among those timed here. For a metal complex that any cycle doses, a whole silane, H2, O2, O3 and N2O, that is only among the forms in which it lands from the gas. Atoms count as bonded within 1.22 times the sum of their covalent radii plus 0.1 Å, and hollows of different stacking aren't told apart.", "search": "The learned potential PET-MAD began 36 scans and 80 guesses with the bonds half made, and refined the lowest, which it also tried at 24 other places. Another learned potential climbed from 32 copies of the lowest tops. DFT tried 2 of the lowest paths, and a lower one may exist. Moves between sites and conformers are taken to be faster than the step. One calculator jumped between all these structures, which is the likely cause of any warning on its trajectory's energy.", "known_errors": ["Against 15 barriers of small molecules on Ru, Rh, Ir and NiAl, derived from measurements (three are those of functionals that match molecular beams, one of them RPBE), the mean absolute error was 0.41 eV (46% of the mean size) in rev-vdW-DF2, 0.50 (55%) in r²SCAN+rVV10, 0.35 (39%) in optB88-vdW and 0.16 (18%) in RPBE. On average rev-vdW-DF2 put the 7 from the gas 0.56 eV (77%) too low, the 5 splittings on the surface 0.29 eV (31%) too low and the 3 recombinations 0.28 eV (22%) too high. In rev-vdW-DF2, 29 differences between them of over 0.2 eV (0.87 on average) were 58% off, and 86% had the right sign. So rev-vdW-DF2 missed our pass mark (0.2 eV and 25%, with differences under 50% off and 85% right in sign). RPBE met it. Trends between faces are barely tested. No measured case had a halogen, a precursor or a large ligand, or was on Mo or a silicide.", "In all 26 whole reactions that were checked against tabulated enthalpies (of metal halides, carbonyls and RuO₄), all four methods put the way from the gaseous precursor to the film too far uphill, by a mean 1.6 to 1.9 eV a molecule (47% to 57% of the mean size). Their spread doesn't show this error, and how it's shared among the steps is unknown.", "A random 162 steps were searched again on PET-MAD alone, about three times as hard and from another seed. In rev-vdW-DF2 its top was over 0.1 eV lower (about 14% of a typical barrier) in 24, and that much higher in 11. Only 10 of the lower ones were converged saddles that lead to the products, and those were at most 0.5 eV lower.", "As a test of the program alone, VASP made r²SCAN+rVV10 single points on the same structures for 1099 steps of smaller fragments without spin. Its barriers differed from our DFT code's by a mean 0.004 eV (0.6% of their mean size), and by at most 0.03."], "outcome": "The top is a saddle that was converged on DFT's forces, with a negative curvature along its mode. DFT relaxations from its two sides gave the structures before and after it. Those could stop at 0.05 eV/Å, so either may be a shelf and no true minimum.", "top_above_the_reactants_eV": {"rev-vdW-DF2": -1.25, "r²SCAN+rVV10": -1.28, "optB88-vdW": -1.29, "RPBE": -1.0, "range": "0.29 eV, 24% of their mean size (0.04 eV without RPBE)"}, "reaction_energy_eV": {"rev-vdW-DF2": -3.92, "r²SCAN+rVV10": -4.13, "optB88-vdW": -4.08, "RPBE": -3.77, "range": "0.36 eV, 9% of their mean size (0.21 eV without RPBE)", "signs": "agree"}, "rates": {"about": "By transition-state theory, at kT/h over the highest in free energy of the top and the two sides, with no tunnelling, diffusion or count of equivalent paths. Where two fragments meet, a constant is per site, and is to be multiplied by both coverages. The adsorbate's atoms vibrate harmonically on a rigid slab, with imaginary modes and those under 50 cm⁻¹ raised to that, which understates the entropy of what is loosely bound.", "°C": [200, 300, 400], "forward": "In every method its free energy only falls, so it's at the theory's ceiling of kT/h, about 1e13 per s.", "backward": {"rev-vdW-DF2_zero_point_change_to_the_top_eV": 0.0, "rev-vdW-DF2_prefactor_over_the_top_at_300_°C_per_s": "1.3e+12", "log10_rate_constant_per_s": {"rev-vdW-DF2": [-29.0, -21.6, -16.4], "r²SCAN+rVV10": [-31.2, -23.4, -18.0], "optB88-vdW": [-30.7, -23.0, -17.6], "RPBE": [-27.4, -20.3, -15.3], "range": [3.8, 3.1, 2.7], "range_without_RPBE": [2.2, 1.8, 1.6]}}}, "in_rev-vdW-DF2": {"apart": {"Al(CH3CH(CH2)CH3)2*": "Al to 1 Rh", "RhF6*": "Rh to 1 Al; F to 1 Al (×3)", "Al(CH3CH(CH2)CH3)2F*": "Al to 1 Al and 1 Rh; F to 1 Al", "RhF5*": "Rh to 1 Rh; F to 1 Al (×4)"}, "along_the_path": {"before": {"eV_against_the_top_on_the_structures_mesh": -0.03, "parting_Rh28–F31_Å": 2.32, "forming_Al1–F31_Å": 3.37, "bonded": "Al to 1 Rh; H to 1 Rh (×2); Rh to 1 Rh; F to 1 Al (×3)"}, "top": {"eV_against_the_top_on_the_structures_mesh": 0.0, "parting_Rh28–F31_Å": 2.67, "forming_Al1–F31_Å": 3.02, "bonded": "Al to 1 Rh; H to 1 Rh (×2); Rh to 1 Rh; F to 1 Al (×3)"}, "after": {"eV_against_the_top_on_the_structures_mesh": -3.59, "parting_Rh28–F31_Å": 4.22, "forming_Al1–F31_Å": 1.81, "bonded": "Al to 2 Al and 1 Rh; H to 1 Rh; Rh to 2 Al and 1 Rh; F to 1 Al (×5); F to 2 Al"}}, "at_the_top": {"bonds_to_the_slab_Å": {"Al1–Rh(s)": [2.48], "H6–Rh(s)": [2.0], "H19–Rh(s)": [1.99], "Rh28–Rh(s)": [2.89], "F29–Al(s)": [1.76], "F30–Al(s)": [1.77], "F31–Al(s)": [1.73]}, "own_bonds_Å": {"Al1–C2": 1.99, "C2–C5": 1.52, "C5–H6": 1.17, "C5–C7": 1.52, "C5–C11": 1.53, "Al1–C15": 2.0, "C15–C18": 1.52, "C18–H19": 1.16, "C18–C20": 1.53, "C18–C24": 1.52, "Rh28–F29": 2.21, "Rh28–F30": 2.13, "Rh28–F32": 1.87, "Rh28–F33": 1.88, "Rh28–F34": 1.9}, "bader_charge_e": -1.8, "bader_charges_e": {"Al1": 2.02, "C2": -0.66, "C5": 0.06, "C7": 0.01, "C11": 0.01, "C15": -0.65, "C18": 0.06, "C20": 0.02, "C24": 0.02, "Rh28": 1.5, "F29": -0.82, "F30": -0.81, "F31": -0.86, "F32": -0.48, "F33": -0.51, "F34": -0.56}, "work_function_eV": {"clean": 5.02, "with_it": 5.61}, "d_band_centre_of_the_bonded_atoms_when_clean_eV": -1.62, "largest_move_of_a_slab_atom_Å": 0.17, "wavenumbers_cm-1": "86i 34 37 43 50 53 58 78 82 84 94 99 106 108 129 141 155 164 177 180 191 201 207 219 231 235 250 252 261 277 290 334 336 345 377 386 436 448 461 476 525 545 574 594 601 604 617 630 805 809 867 870 926 931 939 947 976 996 1025 1030 1085 1088 1122 1131 1135 1137 1204 1209 1239 1244 1342 1343 1360 1360 1377 1383 1403 1412 1424 1425 1434 1435 1442 1449 2167 2247 2862 2889 2902 2903 2906 2915 2932 2944 2951 2967 2971 2979 2981 2986 2994 3023", "structure_Å": "Al1 0.00 0.00 2.37; C2 -1.32 -0.95 3.51; H3 -2.00 -0.13 3.81; H4 -0.77 -1.26 4.42; C5 -2.12 -2.13 2.98; H6 -2.27 -1.96 1.83; C7 -1.36 -3.44 3.14; H8 -1.24 -3.66 4.21; H9 -0.35 -3.40 2.70; H10 -1.89 -4.29 2.69; C11 -3.54 -2.23 3.53; H12 -4.09 -1.29 3.40; H13 -4.10 -3.05 3.03; H14 -3.50 -2.46 4.61; C15 1.53 0.73 3.44; H16 1.14 0.89 4.46; H17 2.19 -0.17 3.50; C18 2.32 1.94 2.99; H19 2.40 1.90 1.83; C20 3.77 1.95 3.48; H21 4.33 2.81 3.07; H22 4.30 1.03 3.19; H23 3.81 2.01 4.58; C24 1.60 3.24 3.34; H25 1.53 3.34 4.43; H26 2.14 4.12 2.95; H27 0.58 3.26 2.93; Rh28 -4.98 2.39 2.60; F29 -6.99 2.10 1.72; F30 -4.77 4.40 1.94; F31 -2.72 1.20 1.82; F32 -6.19 3.19 3.79; F33 -3.46 2.77 3.64; F34 -5.17 0.58 3.13; Rh(s) 0.06 0.06 -0.12; Rh(s) -2.38 -1.69 -0.15; Rh(s) 2.49 1.79 -0.15; Rh(s) -4.81 1.79 -0.23; Al(s) -7.29 2.69 0.08; Al(s) -4.83 4.43 0.16; Al(s) -2.35 0.91 0.16"}}, "notes": ["RhF6* is taken as it lands from the gas, with no full bond from its Rh to the slab. A form with one may be much lower, and may be the one in which it lands on another face.", "Whatever has over nine atoms other than H is in a wider cell than the rest. Each energy is taken against its own cell's clean slab.", "Past the top further bonds part, to give Al(CH3CH(CH2)CH3)2F* + RhF4* + F*, so the path doesn't end at the equation's products, and any backward rate follows only from detailed balance.", "In rev-vdW-DF2, r²SCAN+rVV10, optB88-vdW, RPBE the top lies below the reactants or the products, so the barrier is only the rise to the higher of those."], "notes_on_the_results": {"doubts": ["The minimum just before the top, with the reactants side by side, lies 1.28 eV below them apart, so the barrier from there is that much higher."]}, "run_times": ["a search for a fragment's poses with the learned potential PET-MAD (139 atoms): 1,195 s on 16 vCPUs (AMD EPYC).", "a search for a step's saddles with the learned potential PET-MAD (146 atoms): 5,212 s on 16 vCPUs (AMD EPYC).", "rev-vdW-DF2 search for a saddle and its ends in our DFT code, with the learned potential PET-MAD choosing the steps, 2 runs (146 atoms): 1,569 to 1,672 s each on 16 vCPUs (AMD EPYC).", "rev-vdW-DF2 relaxation of a slab in our DFT code (112 atoms): 67 s on 16 vCPUs (AMD EPYC).", "rev-vdW-DF2 single point on a slab in our DFT code, with a search for lower electronic states, 3 runs (112 to 146 atoms): 44 to 555 s each on 16 vCPUs (AMD EPYC, Intel Xeon).", "r²SCAN+rVV10 single point on a slab in our DFT code, with a search for lower electronic states, 2 runs (112 to 146 atoms): 207 to 257 s each on 16 vCPUs (AMD EPYC).", "optB88-vdW single point on a slab in our DFT code, with a search for lower electronic states, 2 runs (112 to 146 atoms): 58 to 233 s each on 16 vCPUs (AMD EPYC, Intel Xeon).", "RPBE single point on a slab in our DFT code, with a search for lower electronic states, 2 runs (112 to 146 atoms): 45 to 58 s each on 16 vCPUs (AMD EPYC, Intel Xeon).", "searches for saddles and their ends with a learned potential, and not DFT (146 atoms): 45 s on one shared H100.", "rev-vdW-DF2 force constants of an adsorbate by finite differences in our DFT code, 6 runs (146 atoms): 943 to 3,386 s each on 16 vCPUs (AMD EPYC, Intel Xeon)."]}